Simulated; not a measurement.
{"formula": "C14H15NO4", "space_group": "P-1", "property": "band gap", "method": {"name": "HSE06, without phonons or spin–orbit coupling, but for the values that name the coupling", "program": "dft", "known_error": ""}, "notes": ["Coordinates of k are in the reciprocal axes of the conventional cell."], "structure": {"cell": {"a": 4.958, "b": 5.147, "c": 22.817, "alpha": 94.8, "beta": 97.1, "gamma": 98.63}, "sites": [["C", "2i", -0.0036, 0.3563, 0.1319], ["C", "2i", 0.0557, 0.3186, 0.0736], ["C", "2i", 0.0732, 0.9188, 0.3491], ["C", "2i", 0.0986, 0.2251, 0.236], ["C", "2i", 0.122, 0.216, 0.173], ["C", "2i", 0.1454, 0.8923, 0.4151], ["C", "2i", 0.2336, 0.1482, 0.0592], ["C", "2i", 0.2805, 0.1568, 0.4492], ["C", "2i", 0.3021, 0.0424, 0.1594], ["C", "2i", 0.3304, 0.03, 0.3231], ["C", "2i", 0.3606, 0.0033, 0.1016], ["C", "2i", 0.3968, 0.9388, 0.2154], ["C", "2i", 0.4632, 0.7328, 0.577], ["C", "2i", 0.4703, 0.295, 0.3569], ["H", "2i", 0.0397, 0.1887, 0.5666], ["H", "2i", -0.021, 0.7298, 0.3244], ["H", "2i", 0.0418, 0.5756, 0.96], ["H", "2i", 0.0749, 0.945, 0.6566], ["H", "2i", 0.1346, 0.2973, 0.4466], ["H", "2i", 0.1962, 0.4722, 0.8115], ["H", "2i", 0.2804, 0.1226, 0.0141], ["H", "2i", 0.288, 0.7497, 0.421], ["H", "2i", 0.3118, 0.8665, 0.5709], ["H", "2i", 0.3339, 0.1341, 0.4962], ["H", "2i", 0.3288, 0.4374, 0.3506], ["H", "2i", 0.3445, 0.6324, 0.6621], ["H", "2i", 0.3661, 0.5421, 0.5531], ["H", "2i", 0.3904, 0.2532, 0.8869], ["H", "2i", 0.4747, 0.8883, 0.3252], ["O", "2i", 0.0444, 0.644, 0.7376], ["O", "2i", 0.1751, 0.4751, 0.8536], ["O", "2i", 0.4459, 0.2186, 0.7756], ["O", "2i", 0.4719, 0.157, 0.9178], ["N", "2i", 0.2683, 0.058, 0.2598]], "relaxed_in": "r²SCAN+rVV10", "starting_structure": "a measured one from the Crystallography Open Database"}, "values": {"band_gap_eV": 3.06, "gap_type": "indirect", "valence_top_at": "zone-boundary point k = (0, 0, 0.5)", "conduction_bottom_at": "zone-boundary point k = (−0.5, 0.5, 0.5)", "least_direct_gap_eV": 3.19, "least_direct_gap_at": "zone-boundary point k = (0, 0, 0.5)", "band_gap_with_spin_orbit_eV": 3.06}, "ground_state": {"method": "r²SCAN+rVV10", "program": "dft", "energy_above_hull_meV_per_atom": 153, "band_gap_eV": 2.26, "magnetic_order": "none"}, "notes_on_the_results": {"notes": ["Spin–orbit coupling doesn't change the gap in r²SCAN on this structure, and so is taken not to change HSE06's.", "The remaining notes are on the crystal's structure and ground state.", "Its volume ends 5% smaller than in the measured structure from which it began. The calculation leaves out thermal and zero-point expansion."]}, "run_times": {"this_property": ["HSE06 single point with band energies (68 atoms, 25 k-points, bands at 8 k-points): 52 s on 32 vCPUs (Intel Xeon).", "r²SCAN single point, 2 runs (68 atoms): 16 s (25 k-points) and 24 s (72 k-points) on 16 vCPUs (Intel Xeon).", "r²SCAN single point with band energies, 2 runs (68 atoms, 25 k-points): 18 s (bands at 28 k-points) and 53 s (bands at 86 k-points) on 16 vCPUs (Intel Xeon).", "r²SCAN+SOC single point with band energies (68 atoms, 25 k-points, with a search for the band edges over many further k-points): 47 s on 16 vCPUs (AMD EPYC).", "Together these used 70 vCPU-minutes.", "Of these, the runs added for a study of the band edges with spin–orbit coupling (methods run: r²SCAN, r²SCAN+SOC) used 42 vCPU-minutes.", "A calculation may also rest on runs that weren't added for it."]}}